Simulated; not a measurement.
{"formula": "Tl3In3USe8", "space_group": "R-3m", "property": "magnetic ground state among collinear orders", "method": {"name": "r²SCAN+rVV10", "program": "dft", "known_error": "On compounds of Ce, Yb and the actinides in our tests, it told rightly whether a magnet has a net moment or is an antiferromagnet in 29 of 41, and gave moments to 30 of 43 that have no magnetic order. Its competing phases and elements may have used any of our builds. Put on one zero, their energies agreed within 0.13 meV per atom in nine of ten, but about one magnetic run in fifty ended in another state."}, "notes": ["The moments are spins alone, and a site's is that within a sphere whose radius is about 0.4 of its atom's shortest bond.", "A label such as Se2 counts that element's sites, in the structure's order.", "The values with spin–orbit coupling rest on a further run, with no atom moved and the spins started along c. All the others leave it out. A small change in an actinide's spin doesn't show that the coupling matters little.", "A partly filled 5f shell has several states in r²SCAN, and a calculation can end in one that is up to 0.1 eV per atom above the lowest, with another gap and another ranking of the magnetic orders.", "The moments on uranium are the spins alone, without the orbital moment, which opposes the spin and is usually as large or larger. The real moments on uranium, and their order, may be quite different, or they may vanish.", "r²SCAN puts the filled 5f levels of uranium too high and the empty ones too low, so the real gap may be much wider than r²SCAN's.", "With spin–orbit coupling a gap in r²SCAN+rVV10 is usually too narrow, so it needn't be nearer the real one than the gap without."], "caution": "Some of these results are doubtful; see the notes after them.", "structure": {"cell": {"a": 8.012, "c": 23.085}, "sites": [["Tl", "9d", 0.5, 0, 0.5], ["In", "9e", 0.5, 0, 0], ["U", "3a", 0, 0, 0], ["Se", "6c", 0, 0, 0.2686], ["Se", "18h", 0.1708, 0.8292, 0.0695]], "relaxed_in": "r²SCAN+rVV10", "starting_structure": "a calculated one from the Alexandria database"}, "values": {"magnetic_order": "antiferromagnetic", "kind_of_order_is_decided_in_this_method": false, "net_moment_μB_per_formula_unit": 0.0, "site_moments_μB": {"U": [1.99, -1.99], "Se2": [0.03, -0.03]}, "with_spin_orbit": {"sizes_of_spin_moments_μB": {"U": 1.83}}, "without_it_on_the_same_k_points": {"sizes_of_spin_moments_μB": {"U": 2.01}}, "list_of_orders": [{"order": "the ground state's order (spins opposed in 2/3 of the U–U pairs at 7.99 Å and 1/3 at 8.99 Å)", "energy_meV_per_magnetic_atom": -1.4}, {"order": "spins opposed in 2/3 of the U–U pairs at 7.99 Å and 2/3 at 8.99 Å", "energy_meV_per_magnetic_atom": -1.4}, {"order": "parallel spins", "energy_meV_per_magnetic_atom": 0}, {"order": "spins opposed in none of the U–U pairs at 7.99 Å and all at 8.99 Å", "energy_meV_per_magnetic_atom": 0.0}]}, "ground_state": {"method": "r²SCAN+rVV10", "program": "dft", "energy_above_hull_meV_per_atom": 48}, "notes_on_the_results": {"notes": ["By their coarse meshes of k-points, the list's energies can be several meV off.", "The magnetic order is undecided, since the orders that were compared may have ended in different structures or states. The values are for the one that ends lowest. Spins are opposed in 2/3 of the U–U pairs at 8.01 Å and in 1/3 at 8.98 Å. The spins form alternating (101) layers, 6.6 Å apart. With its spins parallel, the net moment is 1.97 μB per formula unit, which counts the spin outside the spheres too.", "This is the lowest state found from five collinear starts. The list's distances and energies, per U, are from rougher runs with fewer k-points, on the structure relaxed from parallel spins. With the two compared states relaxed and with the full k-points, this state lies 137 meV per U below parallel spins. The list leaves out the state without moments, which lies at +1022.", "In its magnetic order, a distortion strains the crystal by up to 0.3% and shifts atoms by up to 0.02 Å, which is averaged out in the structure that is given. Before that averaging, U has 6 Se (2 at 2.84 and 4 at 2.87 Å).", "The spins lie far apart for so large a coupling. So the final difference probably comes from a distortion or a state that only one of the orders reached."]}}